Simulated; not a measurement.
{"material": "Fm-3m LaS(100) on Pm-3m PaIr₃(100)", "family": "joints between two conductors", "design": {"substrate": "PaIr3", "film": "LaS", "fit": 1}, "method": "One abrupt interface between two stoichiometric slabs in vacuum, at 0 K, with the film strained to the substrate. Indices are on the axes of each space group's standard setting. Each crystal was relaxed beforehand in r²SCAN+rVV10 in VASP. The learned potential PET-MAD ranked its faces and endings, and with D3 chose the arrangement, and but for magnetic metals and some other magnets set the film's thinning and inner displacements and each slab's far face, which DFT holds as they are. r²SCAN+rVV10 in our DFT code (PAW, 480 eV, dipole correction) relaxed up to 6 Å on each side of the interface, and the same atoms of each slab alone, for up to three pairs of endings. The values are those of the pair with the highest work of separation less the cost of its two cuts, which is the potential's less what the bare slabs gain in DFT.", "check_against_measurements": {"summary": "The works were compared with published values for 30 pairs. The 6 pairs of solid elements, whose values rest on estimated surface energies, were 0.27 J/m² off (root mean square), but the 24 of a metal on a carbide, nitride or boride, mostly measured as liquid drops and then raised by 28% (the median by which the solid metals' calculated surface energies exceed their liquids' measured surface tensions), were 1.3 J/m² too high on average, and their differences hardly beat predicting none (1.15 against 1.26 J/m²). The work functions of 41 faces, nearly all of elements, were 0.31 eV off, and 0.11 eV too low on average. Works between other compounds, and the distance, are unchecked. About a fifth of the library was added after this comparison: most of its magnets, ordered alloys and semimetals, every crystal of over 24 atoms, and those with Pr, Nd or a noble gas.", "properties": {"work of separation": {"bar": "missed, with an error in a change of 1.18 J/m², against a bar of 0.45 and 1.44 for predicting no change", "least_change_taken_as_resolved": "1.45 J/m²"}, "contact potential": {"bar": "missed, with an error in a change of 0.41 eV, against a bar of 0.30 and 0.82 for predicting no change", "least_change_taken_as_resolved": "0.45 eV"}}}, "warnings": ["Nothing tests how far the two crystals would react in time, or whether this interface could be grown. Other faces, endings or oxygen contents can give very different values."], "substrate": {"formula": "PaIr3", "space_group": "Pm-3m", "lattice_lengths_A": [4.049, 4.049, 4.049], "face": "(100)", "cells_in_the_ending": 1, "outer_planes_before_relaxing": "Ir₂, PaIr at 2.0 Å", "on_the_relaxed_bare_face": "each element's outermost atom lies at a depth of 0.0 Å for Ir and 1.8 Å for Pa", "bare_work_function_eV": 5.17}, "film": {"formula": "LaS", "space_group": "Fm-3m", "lattice_lengths_A": [5.866, 5.866, 5.866], "face": "(100)", "cells_in_the_ending": 1, "outer_planes_before_relaxing": "LaS, LaS at 2.9 Å", "on_the_relaxed_bare_face": "each element's outermost atom lies at a depth of 0.0 Å for S and 0.3 Å for La", "note": "The lattice lengths are the unstrained crystal's, and the bare levels the strained film's.", "bare_work_function_eV": 2.1}, "fit": "1 cell of LaS(100) on 1 of PaIr₃(100), with [01-1] along [010], in 16.4 Å² and 20 atoms; the film is strained by −2.4% and −2.4% in the plane and +0.9% along its normal", "values": {"work_of_separation_J_per_m2": 3.29, "shortest_distance_across_A": 3.03, "contact_potential_eV": -3.06}, "standard_errors": {}, "definitions": {"work_of_separation_J_per_m2": "The energy to part the interface into two relaxed slabs, with the film still strained.", "shortest_distance_across_A": "The shortest distance between an atom of the substrate and one of the film.", "contact_potential_eV": "The film's work function less the substrate's, on the bare faces that join."}, "search": ["the learned potential PET-MAD, with D3's dispersion, relaxed 30 placings of 3 pairs of endings, and has a work of separation of 3.19 J/m² for this one", "PaIr₃ ends, before relaxing and in one cell of its face, in Ir₂, PaIr at 2.0 Å", "LaS ends, before relaxing and in one cell of its face, in LaS, LaS at 2.9 Å"], "other_endings": ["in the same DFT with PaIr₃ ending in Ir, PaIr at 2.0 Å (the cut goes through a plane of Ir₂, and leaves it partly filled, with Ir), which ranks 0.51 J/m² behind: contact potential −2.19 eV and work of separation 2.96 J/m², with a bare work function of 4.30 eV for PaIr₃ and S–Ir nearest across (its joined cell's furthest atom, of La, moved 0.63 Å)", "in the same DFT with PaIr₃ ending in PaIr, Ir₂ at 2.0 Å, which ranks 0.58 J/m² behind: contact potential −2.06 eV and work of separation 2.66 J/m², with a bare work function of 4.17 eV for PaIr₃ and La–Ir nearest across (its joined cell's furthest atom, of La, moved 0.18 Å)"], "bonding": "shortest distance across 3.03 Å (La–Ir, the film's atom first); contacts within 1.17 times their covalent radii and 0.7 Å of both atoms' shortest: La–Ir 24.4 per nm² at 3.03–3.04 Å", "structure": {"cell_A": [[4.049, 0.0, 0.0], [0.0, 4.049, 0.0], [0.0, 0.0, 35.84]], "symbols": "Pa Ir Ir Ir Pa Ir Ir Ir Pa Ir Ir Ir La S La S La S La S", "substrate_atoms": 12, "positions_from_the_learned_potential_A": [[0.0, 4.04, 6.74], [2.03, 2.02, 6.92], [0.0, 2.02, 8.84], [2.03, 4.05, 8.84], [4.04, 4.04, 10.89], [2.02, 2.02, 10.88], [4.05, 2.03, 12.91], [2.02, 4.05, 12.91], [4.04, 0.0, 14.99], [2.02, 2.03, 14.95], [0.0, 2.04, 16.92], [2.02, 0.01, 16.92], [1.99, 2.05, 28.84], [4.01, 0.02, 29.1], [4.01, 0.02, 26.01], [1.99, 2.04, 26.01], [1.99, 2.05, 22.98], [4.01, 0.02, 23.03], [4.01, 0.02, 19.18], [1.99, 2.05, 20.21]], "relaxed_positions_A": [[0.0, 4.04, 6.74], [2.03, 2.02, 6.92], [0.0, 2.02, 8.84], [2.03, 4.05, 8.84], [4.04, 4.04, 10.89], [2.02, 2.02, 10.88], [4.05, 2.02, 12.9], [2.02, 4.05, 12.9], [4.04, -0.0, 14.97], [2.02, 2.02, 14.93], [-0.01, 2.02, 16.86], [2.02, -0.0, 16.86], [2.0, 2.04, 28.74], [4.02, 0.02, 29.0], [4.02, 0.01, 25.91], [2.0, 2.04, 25.91], [2.0, 2.04, 22.93], [4.02, 0.01, 22.94], [4.03, 0.01, 19.12], [2.01, 2.03, 20.13]], "largest_force_eV_per_A": 0.015}, "run_times": ["structure search with the learned potential PET-MAD and D3 (20 atoms): 83 s on 16 vCPUs (AMD EPYC).", "r²SCAN+rVV10 relaxation of a slab in our DFT code, 6 runs (12 to 20 atoms): 50 to 245 s each on 16 vCPUs (AMD EPYC, Intel Xeon).", "r²SCAN+rVV10 single point of a slab in our DFT code, 6 runs (12 to 20 atoms): 52 to 176 s each on 16 vCPUs (AMD EPYC, Intel Xeon).", "r²SCAN+rVV10 relaxation of a slab in our DFT code (8 atoms): 19 s on 16 vCPUs (Intel Xeon).", "r²SCAN+rVV10 single point of a slab in our DFT code (8 atoms): 22 s on 16 vCPUs (Intel Xeon)."]}